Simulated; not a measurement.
{"formula": "Si2CN4", "space_group": "Aea2", "property": "a dopant's or impurity's charge states, levels and formation energy", "of": {"defect": "Ir on Si's site"}, "series": ["Guests on Si's site in Si2CN4 (Aea2)", "Ir on Si's site in different crystals"], "results": {"r²SCAN": {"method": {"name": "r²SCAN supercell at one k-point, searched from several starting structures in PBEsol, corrected for its size, and set against HSE06's band edges, with the energies of the states that are stable or nearly so from a larger supercell of 168 atoms", "program": "VASP 6.6.1 for the supercells and the alignment of the band edges, and our DFT code for the host's permittivities, gap in HSE06 and competing phases, with our own scripts for the search, the relaxations and the size correction", "known_error": "As it's run here, against 33 measured levels of 4d and 5d metals on a site (21 in Si or Ge), this method was 0.18 eV off on average, or 14% of the gap (35% at worst), and mostly too high, where guessing mid-gap is 26% off. Any that it didn't find in the gap (5) count as at its edge. That passed our mark. The tests of the method as it's run here weren't blind: the calculation, and our rules for which values count, were refined after results on those cases had been seen, though nothing was fitted to them. Formation energies were checked only for 8 interstitial 3d metals in Si, and were 0.43 eV (16%) from measured ones on average, and mostly too low.", "formation_energies": "They are VASP's, all lowered by 0.06 eV, which is our DFT code's difference from it on single points at a charge of −1, each with its own elements. That is because VASP's PAW files here are lighter. At a charge of +2 the shifted energy still lies about 0.13 eV above our DFT code's."}, "values": {"host_band_gap_in_HSE06_eV": 5.77, "stable_charges": [2, 1, 0, -1, -2, -3, -4], "transition_levels": [{"charges": "+2/+1", "above_valence_band_eV": 0.2, "below_conduction_band_eV": 5.57}, {"charges": "+1/0", "above_valence_band_eV": 1.54, "below_conduction_band_eV": 4.23}, {"charges": "0/-1", "above_valence_band_eV": 2.74, "below_conduction_band_eV": 3.04}, {"charges": "-1/-2", "above_valence_band_eV": 4.18, "below_conduction_band_eV": 1.59}, {"charges": "-2/-3", "above_valence_band_eV": 4.76, "below_conduction_band_eV": 1.01}, {"charges": "-3/-4", "above_valence_band_eV": 5.5, "below_conduction_band_eV": 0.27}], "formation_energy_with_fermi_level_at_valence_band_top_eV": {"+2": 2.68, "+1": 2.88, "0": 4.42, "-1": 7.16, "-2": 11.34, "-3": 16.1, "-4": 21.6, "-5": 28.1}, "formation_energy_with_fermi_level_in_mid_gap_eV": 4.27, "growth_for_these_energies": {"chemical_potentials_from_elements_at_0_K_eV": {"Ir": 0.0, "Si": -2.98}, "in_equilibrium_with": ["the phases into which the crystal would decompose, in its place", "elemental Ir", "solid Si₃N₄ from the Materials Project"]}, "unpaired_electrons": {"+2": 1, "+1": 0, "0": 1, "-1": 0, "-2": 1, "-3": 0, "-4": 1}, "capture_of_a_carrier": {"charge_before": 0, "captures": "electron", "zero_phonon_line_eV": 3.03, "relaxation_energy_eV": 0.75, "mean_phonon_energy_meV": null, "huang_rhys_factor": null, "classical_barrier_to_nonradiative_capture_eV": null, "emission_peak_if_radiative_eV": 2.29, "emission_width_at_300_K_eV": null}}, "bader_charges": {"method": "Bader's partition of r²SCAN's density in our DFT code, on VASP's structures and spins, in units of e. They are usually much smaller than formal charges.", "by_the_cell's_charge": {"+2": {"guest": 1.61, "atom_that_it_replaces": 3.25, "nearest_neighbours": [{"element": "N", "count": 4, "mean_charge": -1.58, "in_the_perfect_crystal": -2.26}]}, "+1": {"guest": 1.51, "atom_that_it_replaces": 3.25, "nearest_neighbours": [{"element": "N", "count": 4, "mean_charge": -1.68, "in_the_perfect_crystal": -2.26}]}, "0": {"guest": 1.36, "atom_that_it_replaces": 3.25, "nearest_neighbours": [{"element": "N", "count": 4, "mean_charge": -1.79, "in_the_perfect_crystal": -2.26}]}, "−1": {"guest": 1.14, "atom_that_it_replaces": 3.25, "nearest_neighbours": [{"element": "N", "count": 4, "mean_charge": -1.88, "in_the_perfect_crystal": -2.26}]}, "−2": {"guest": 0.91, "atom_that_it_replaces": 3.25, "nearest_neighbours": [{"element": "C", "count": 1, "mean_charge": 1.28, "in_the_perfect_crystal": 1.94}, {"element": "N", "count": 4, "mean_charge": -1.87, "in_the_perfect_crystal": -2.26}]}, "−3": {"guest": 0.66, "atom_that_it_replaces": 3.25, "nearest_neighbours": [{"element": "C", "count": 1, "mean_charge": 1.1, "in_the_perfect_crystal": 1.94}, {"element": "N", "count": 3, "mean_charge": -1.82, "in_the_perfect_crystal": -2.21}]}, "−4": {"guest": 0.56, "atom_that_it_replaces": 3.25, "nearest_neighbours": [{"element": "C", "count": 1, "mean_charge": 1.1, "in_the_perfect_crystal": 1.94}, {"element": "N", "count": 3, "mean_charge": -1.91, "in_the_perfect_crystal": -2.21}]}}}, "second_code": {"method": "Our DFT code repeated the stable states in r²SCAN as single points on VASP's structures and spins, with its own PAW files and its own energies of the elements. It then searched each for a lower electronic state, with the spin free and the atoms held. The structures, the band edges, any change in a larger supercell and any hydrogen-like estimate are taken from the first calculation, so those aren't checked.", "levels_above_valence_band": {"(+2/+1)": {"VASP_eV": 0.2, "dft_eV": 0.23, "difference_as_percent_of_the_gap": 0.5}, "(+1/0)": {"VASP_eV": 1.54, "dft_eV": 1.59, "difference_as_percent_of_the_gap": 0.9}, "(0/−1)": {"VASP_eV": 2.74, "dft_eV": 2.79, "difference_as_percent_of_the_gap": 0.9}, "(−1/−2)": {"VASP_eV": 4.18, "dft_eV": 4.18, "difference_as_percent_of_the_gap": 0.1}, "(−2/−3)": {"VASP_eV": 4.76, "dft_eV": 4.74, "difference_as_percent_of_the_gap": -0.4}, "(−3/−4)": {"VASP_eV": 5.5, "dft_eV": 5.53, "difference_as_percent_of_the_gap": 0.5}}, "formation_energy_from_the_elements_in_mid_gap": {"VASP_eV": 7.31, "dft_eV": 7.25, "difference_as_percent": -0.8}, "search_by_charge": {"+2": "It found no state more than 0.05 eV lower.", "+1": "It found no state more than 0.05 eV lower.", "0": "It found no state more than 0.05 eV lower.", "−1": "It found no state more than 0.05 eV lower.", "−2": "It found no state more than 0.05 eV lower.", "−3": "It found no state more than 0.05 eV lower.", "−4": "It found no state more than 0.05 eV lower."}}, "g0w0": {"method": "Our DFT code ran G₀W₀ from r²SCAN, without spin–orbit coupling, on the host's own cell, with a k-mesh of 3×3×3, and on the defect's closed shells, with the supercell's 84 sites and one k-point. A closed shell's quasiparticle gives the level with the atoms held, and our own code corrects that for the cell's size, taking its charge as a point. VASP's energy of the relaxation that follows is added where an electron leaves, and subtracted where one arrives. A level that takes several electrons at once is the mean of its steps. These levels weren't converged in the cell's size or checked against measurements, and a d or f level can depend strongly on the functional from which G₀W₀ starts.", "host's_gap_eV": 7.07, "levels": {"(+2/+1)": {"r²SCAN's_level_as_percent_of_HSE06's_gap": 3, "G₀W₀'s_level_above_its_valence_band_eV": 0.45, "as_percent_of_its_gap": 6, "steps": [{"from_charge": 1, "to_charge": 2, "G₀W₀'s_level_with_the_atoms_held_eV": 0.14, "r²SCAN's_relaxation_energy_eV": 0.41, "change_in_a_larger_supercell_eV": -0.11}]}, "(+1/0)": {"r²SCAN's_level_as_percent_of_HSE06's_gap": 27, "G₀W₀'s_level_above_its_valence_band_eV": 1.89, "as_percent_of_its_gap": 27, "steps": [{"from_charge": 1, "to_charge": 0, "G₀W₀'s_level_with_the_atoms_held_eV": 2.61, "r²SCAN's_relaxation_energy_eV": 0.65, "change_in_a_larger_supercell_eV": -0.07}]}, "(0/−1)": {"r²SCAN's_level_as_percent_of_HSE06's_gap": 47, "G₀W₀'s_level_above_its_valence_band_eV": 3.22, "as_percent_of_its_gap": 46, "steps": [{"from_charge": -1, "to_charge": 0, "G₀W₀'s_level_with_the_atoms_held_eV": 2.41, "r²SCAN's_relaxation_energy_eV": 0.77, "change_in_a_larger_supercell_eV": 0.04}]}, "(−1/−2)": {"r²SCAN's_level_as_percent_of_HSE06's_gap": 72, "G₀W₀'s_level_above_its_valence_band_eV": 4.71, "as_percent_of_its_gap": 67, "steps": [{"from_charge": -1, "to_charge": -2, "G₀W₀'s_level_with_the_atoms_held_eV": 5.64, "r²SCAN's_relaxation_energy_eV": 1.03, "change_in_a_larger_supercell_eV": 0.1}]}, "(−2/−3)": {"r²SCAN's_level_as_percent_of_HSE06's_gap": 83, "G₀W₀'s_level_above_its_valence_band_eV": 5.44, "as_percent_of_its_gap": 77, "steps": [{"from_charge": -3, "to_charge": -2, "G₀W₀'s_level_with_the_atoms_held_eV": 4.58, "r²SCAN's_relaxation_energy_eV": 0.78, "change_in_a_larger_supercell_eV": 0.09}]}, "(−3/−4)": {"r²SCAN's_level_as_percent_of_HSE06's_gap": 95, "G₀W₀'s_level_above_its_valence_band_eV": 6.28, "as_percent_of_its_gap": 89, "steps": [{"from_charge": -3, "to_charge": -4, "G₀W₀'s_level_with_the_atoms_held_eV": 8.06, "r²SCAN's_relaxation_energy_eV": 1.81, "change_in_a_larger_supercell_eV": 0.03}]}}}}, "HSE06": {"method": {"name": "HSE06 supercell at one k-point, with the atoms relaxed from where r²SCAN left them after a search in PBEsol, and also from where the other hybrid did, and corrected for its size, with r²SCAN's changes of energy in a larger supercell of 168 atoms", "program": "Our DFT code, after the semilocal runs in VASP 6.6.1, with our own scripts for the search, the relaxations and the size correction", "known_error": "As it's run here, against 33 measured levels of 4d and 5d metals on a site (21 in Si or Ge), this method was 0.12 eV off on average, or 10% of the gap (32% at worst), and mostly too high, where guessing mid-gap is 26% off. Any that it didn't find in the gap (6) count as at its edge. That passed our mark. The tests of the method as it's run here weren't blind: the calculation, and our rules for which values count, were refined after results on those cases had been seen, though nothing was fitted to them."}, "values": {"host_band_gap_eV": 5.78, "stable_charges": [1, 0, -1, -2, -3, -4], "transition_levels": [{"charges": "+1/0", "above_valence_band_eV": 1.4, "below_conduction_band_eV": 4.38}, {"charges": "0/-1", "above_valence_band_eV": 2.54, "below_conduction_band_eV": 3.24}, {"charges": "-1/-2", "above_valence_band_eV": 4.32, "below_conduction_band_eV": 1.47}, {"charges": "-2/-3", "above_valence_band_eV": 4.73, "below_conduction_band_eV": 1.05}, {"charges": "-3/-4", "above_valence_band_eV": 5.41, "below_conduction_band_eV": 0.37}], "capture_of_a_carrier": {"charge_before": 0, "captures": "electron", "zero_phonon_line_eV": 3.24, "relaxation_energy_eV": 0.91, "mean_phonon_energy_meV": null, "huang_rhys_factor": null, "classical_barrier_to_nonradiative_capture_eV": null, "emission_peak_if_radiative_eV": 2.33, "emission_width_at_300_K_eV": null}}}, "DD-RSH-CAM": {"method": {"name": "DD-RSH-CAM supercell at one k-point, with the atoms relaxed from where r²SCAN left them after a search in PBEsol, and also from where the other hybrid did, and corrected for its size, with r²SCAN's changes of energy in a larger supercell of 168 atoms", "program": "Our DFT code, after the semilocal runs in VASP 6.6.1, with our own scripts for the search, the relaxations and the size correction", "known_error": "As it's run here, against 31 measured levels of 4d and 5d metals on a site (21 in Si or Ge), this method was 0.17 eV off on average, or 13% of the gap (32% at worst), and mostly too high, where guessing mid-gap is 25% off. Any that it didn't find in the gap (6) count as at its edge. That passed our mark. It gave no value for 2 more. The tests of the method as it's run here weren't blind: the calculation, and our rules for which values count, were refined after results on those cases had been seen, though nothing was fitted to them."}, "values": {"host_band_gap_eV": 7.46, "stable_charges": [2, 1, 0, -1, -2, -4], "further_charges_may_be_stable": true, "transition_levels": [{"charges": "+2/+1", "above_valence_band_eV": 0.47, "below_conduction_band_eV": 6.99}, {"charges": "+1/0", "above_valence_band_eV": 2.02, "below_conduction_band_eV": 5.44}, {"charges": "0/-1", "above_valence_band_eV": 3.35, "below_conduction_band_eV": 4.1}, {"charges": "-1/-2", "above_valence_band_eV": 5.05, "below_conduction_band_eV": 2.41}, {"charges": "-2/-4", "above_valence_band_eV": 6.24, "below_conduction_band_eV": 1.21}], "capture_of_a_carrier": {"charge_before": 0, "captures": "electron", "zero_phonon_line_eV": 4.1, "relaxation_energy_eV": 0.95, "mean_phonon_energy_meV": null, "huang_rhys_factor": null, "classical_barrier_to_nonradiative_capture_eV": null, "emission_peak_if_radiative_eV": 3.15, "emission_width_at_300_K_eV": null}}}}, "agreement": "The functionals r²SCAN, HSE06 and DD-RSH-CAM agree that this defect can turn positive (a donor level) or negative (an acceptor level), but not on its charges: in r²SCAN it is stable at a charge of +2, +1, 0, −1, −2, −3 and −4; in HSE06 at +1, 0, −1, −2, −3 and −4; in DD-RSH-CAM at +2, +1, 0, −1, −2 and −4. A level counts here however deep it is, and needn't dope the crystal. Further charges may be stable in DD-RSH-CAM. Of the levels that can be compared, (−1/−2) differs most: r²SCAN, HSE06 and DD-RSH-CAM put it 72%, 75% and 68% of the way up their gaps, and differ by 7% of the gap. These results aren't independent: the hybrids start from r²SCAN's structures and spins, or from each other's, and try no other charge, and r²SCAN takes HSE06's band edges.", "formation_energy_from_the_elements_in_mid_gap": {"about": "The guest comes from its element at 0 K, and any atom that it replaces returns to its own, so no compound limits their chemical potentials. The Fermi level is in the middle of HSE06's gap, and each method has its own lowest charge there. The elements have r²SCAN's structures and magnetic orders in each method, but for weak moments and moves worth under 0.05 eV, and any change that r²SCAN found in a larger supercell is added in each. Unless it's noted otherwise, the r²SCAN and rev-vdW-DF2 values are VASP's, shifted by our DFT code's difference from it on single points in r²SCAN. The HSE06 value comes from the same code and supercells as its levels, with no dispersion forces. The rev-vdW-DF2 value comes from single points in VASP on r²SCAN's structures and spins, at each charge within 0.5 eV of the lowest in r²SCAN. HSE06's and rev-vdW-DF2's formation energies haven't been checked against measurements. HSE06's value rests on elemental Ir, and a hybrid is poorly suited to a metal with partly filled d bands.", "r²SCAN": {"program": "VASP, shifted towards our DFT code", "charge": -1, "energy_eV": 7.25}, "HSE06": {"program": "our DFT code", "charge": -1, "energy_eV": 6.91, "by_charge_with_fermi_level_at_valence_band_top_eV": {"+1": 5.86, "0": 7.26, "−1": 9.8, "−2": 14.12, "−3": 18.85, "−4": 24.27}}, "rev-vdW-DF2": {"program": "VASP, shifted towards our DFT code", "charge": -1, "energy_eV": 6.92}, "agreement": {"on_the_sign": "they agree", "spread_eV": 0.34, "spread_as_percent_of_the_mean_size": 5}}, "explaining_quantities": {"about": "These are for the first supercell, and the charges that came out stable, except those whose energy is only an estimate. Each functional relaxes from the last one's structure, and stops once it's predicted to gain under 8 meV more (16 in r²SCAN, after its first step), so distances may be a few hundredths of an Å off its own minimum, or still the last one's. One k-point can split bonds that should be equal, by as much as 6% for a soft centre in a narrow gap, and so a splitting of that size doesn't show a real distortion. A guest's move off its site may be false too. Orbitals are Kohn–Sham ones at the supercell's one k-point, which misses the band edges, and count from that functional's own valence-band top with no correction for the cell's charge, so they aren't transition levels. The nearest atoms needn't all be bonded.", "host_band_edges_on_r²SCAN's_structure_with_the_mean_potentials_aligned": {"r²SCAN": {"valence_band_top_eV": 0.0, "conduction_band_bottom_eV": 4.94}, "HSE06": {"valence_band_top_eV": -0.61, "conduction_band_bottom_eV": 5.17}}, "host_static_permittivity_in_r²SCAN_principal_values": [5.0, 5.1, 8.9], "r²SCAN": {"moments_and_shares": "within VASP's atomic spheres", "nearest_atoms_of_the_replaced_atom_Å": {"N": [1.69, 1.72, 1.73, 1.73]}, "by_charge": {"+2": {"nearest_atoms_Å": {"N": [1.85, 1.89, 1.9, 1.92]}, "guest_off_its_site_Å": 0.23, "largest_move_of_a_host_atom_Å": 0.74, "the_cell's_moment_μB": 1, "moment_on_the_guest_μB": 0.27, "highest_filled_orbital": {"eV": -0.02, "percent_on_the_guest": 12}, "lowest_empty_orbital": {"eV": 0.43, "percent_on_the_guest": 38}}, "+1": {"nearest_atoms_Å": {"N": [1.86, 1.92, 1.93, 1.97]}, "guest_off_its_site_Å": 0.28, "largest_move_of_a_host_atom_Å": 0.69, "the_cell's_moment_μB": 0, "highest_filled_orbital": {"eV": 0.31, "percent_on_the_guest": 40}, "lowest_empty_orbital": {"eV": 1.34, "percent_on_the_guest": 54}}, "0": {"nearest_atoms_Å": {"N": [1.93, 1.98, 1.98, 2.01]}, "guest_off_its_site_Å": 0.39, "largest_move_of_a_host_atom_Å": 0.86, "the_cell's_moment_μB": 1, "moment_on_the_guest_μB": 0.55, "highest_filled_orbital": {"eV": 1.07, "percent_on_the_guest": 53}, "lowest_empty_orbital": {"eV": 1.98, "percent_on_the_guest": 64}}, "-1": {"nearest_atoms_Å": {"N": [2.0, 2.03, 2.05, 2.07, 2.45]}, "guest_off_its_site_Å": 0.48, "largest_move_of_a_host_atom_Å": 1.01, "the_cell's_moment_μB": 0, "highest_filled_orbital": {"eV": 1.73, "percent_on_the_guest": 69}, "lowest_empty_orbital": {"eV": 3.19, "percent_on_the_guest": 70}}, "-2": {"nearest_atoms_Å": {"N": [1.97, 2.1, 2.11, 2.27], "C": [2.06]}, "guest_off_its_site_Å": 0.79, "largest_move_of_a_host_atom_Å": 1.38, "the_cell's_moment_μB": 1, "moment_on_the_guest_μB": 0.62, "highest_filled_orbital": {"eV": 1.87, "percent_on_the_guest": 72}, "lowest_empty_orbital": {"eV": 3.1, "percent_on_the_guest": 73}}, "-3": {"nearest_atoms_Å": {"N": [1.93, 2.14, 2.2], "C": [1.96]}, "guest_off_its_site_Å": 0.89, "largest_move_of_a_host_atom_Å": 1.37, "the_cell's_moment_μB": 0, "highest_filled_orbital": {"eV": 2.73, "percent_on_the_guest": 83}, "lowest_empty_orbital": {"eV": 4.39, "percent_on_the_guest": 68}}, "-4": {"nearest_atoms_Å": {"C": [1.96], "N": [2.01, 2.33, 2.33]}, "guest_off_its_site_Å": 1.08, "largest_move_of_a_host_atom_Å": 1.74, "the_cell's_moment_μB": 1, "moment_on_the_guest_μB": 0.74, "highest_filled_orbital": {"eV": 2.57, "percent_on_the_guest": 66}, "lowest_empty_orbital": {"eV": 4.03, "percent_on_the_guest": 74}}}}, "HSE06": {"moments_and_shares": "Hirshfeld's and Voronoi's, in our DFT code", "nearest_atoms_of_the_replaced_atom_Å": {"N": [1.69, 1.72, 1.73, 1.73]}, "by_charge": {"+1": {"nearest_atoms_Å": {"N": [1.83, 1.88, 1.91, 1.94]}, "guest_off_its_site_Å": 0.27, "largest_move_of_a_host_atom_Å": 0.63, "the_cell's_moment_μB": 0, "highest_filled_orbital": {"eV": 0.26, "percent_on_the_guest": 22}, "lowest_empty_orbital": {"eV": 2.35, "percent_on_the_guest": 40}}, "0": {"nearest_atoms_Å": {"N": [1.9, 1.95, 1.96, 1.98]}, "guest_off_its_site_Å": 0.37, "largest_move_of_a_host_atom_Å": 0.81, "the_cell's_moment_μB": 1, "moment_on_the_guest_μB": 0.57, "highest_filled_orbital": {"eV": 1.09, "percent_on_the_guest": 36}, "lowest_empty_orbital": {"eV": 3.02, "percent_on_the_guest": 48}}, "-1": {"nearest_atoms_Å": {"N": [1.99, 2.01, 2.02, 2.05, 2.45]}, "guest_off_its_site_Å": 0.48, "largest_move_of_a_host_atom_Å": 0.98, "the_cell's_moment_μB": 0, "highest_filled_orbital": {"eV": 1.62, "percent_on_the_guest": 47}, "lowest_empty_orbital": {"eV": 4.25, "percent_on_the_guest": 55}}, "-2": {"nearest_atoms_Å": {"N": [2.04, 2.05, 2.06, 2.08]}, "guest_off_its_site_Å": 0.38, "largest_move_of_a_host_atom_Å": 1.23, "the_cell's_moment_μB": 1, "moment_on_the_guest_μB": 0.73, "highest_filled_orbital": {"eV": 2.69, "percent_on_the_guest": 54}, "lowest_empty_orbital": {"eV": 4.9, "percent_on_the_guest": 47}}, "-3": {"nearest_atoms_Å": {"N": [1.89, 2.12, 2.18], "C": [1.96]}, "guest_off_its_site_Å": 0.87, "largest_move_of_a_host_atom_Å": 1.34, "the_cell's_moment_μB": 0, "highest_filled_orbital": {"eV": 2.62, "percent_on_the_guest": 60}, "lowest_empty_orbital": {"eV": 5.62, "percent_on_the_guest": 49}}, "-4": {"nearest_atoms_Å": {"C": [1.95], "N": [1.98, 2.29, 2.33]}, "guest_off_its_site_Å": 1.09, "largest_move_of_a_host_atom_Å": 1.73, "the_cell's_moment_μB": 1, "moment_on_the_guest_μB": 0.76, "highest_filled_orbital": {"eV": 2.53, "percent_on_the_guest": 50}, "lowest_empty_orbital": {"eV": 5.14, "percent_on_the_guest": 51}}}}, "DD-RSH-CAM": {"moments_and_shares": "Hirshfeld's and Voronoi's, in our DFT code", "nearest_atoms_of_the_replaced_atom_Å": {"N": [1.69, 1.72, 1.73, 1.73]}, "by_charge": {"+2": {"nearest_atoms_Å": {"N": [1.81, 1.85, 1.87, 1.87]}, "guest_off_its_site_Å": 0.18, "largest_move_of_a_host_atom_Å": 0.56, "the_cell's_moment_μB": 1, "moment_on_the_guest_μB": 0.22, "highest_filled_orbital": {"eV": -0.1, "percent_on_the_guest": 0}, "lowest_empty_orbital": {"eV": 2.63, "percent_on_the_guest": 26}}, "+1": {"nearest_atoms_Å": {"N": [1.81, 1.87, 1.9, 1.93]}, "guest_off_its_site_Å": 0.24, "largest_move_of_a_host_atom_Å": 0.59, "the_cell's_moment_μB": 0, "highest_filled_orbital": {"eV": 0.17, "percent_on_the_guest": 15}, "lowest_empty_orbital": {"eV": 3.92, "percent_on_the_guest": 41}}, "0": {"nearest_atoms_Å": {"N": [1.9, 1.93, 1.94, 1.98]}, "guest_off_its_site_Å": 0.33, "largest_move_of_a_host_atom_Å": 0.86, "the_cell's_moment_μB": 1, "moment_on_the_guest_μB": 0.62, "highest_filled_orbital": {"eV": 0.91, "percent_on_the_guest": 31}, "lowest_empty_orbital": {"eV": 4.73, "percent_on_the_guest": 50}}, "-1": {"nearest_atoms_Å": {"N": [1.98, 2.0, 2.02, 2.03]}, "guest_off_its_site_Å": 0.43, "largest_move_of_a_host_atom_Å": 1.02, "the_cell's_moment_μB": 0, "highest_filled_orbital": {"eV": 1.51, "percent_on_the_guest": 40}, "lowest_empty_orbital": {"eV": 5.94, "percent_on_the_guest": 55}}, "-2": {"nearest_atoms_Å": {"N": [2.04, 2.06, 2.08, 2.09]}, "guest_off_its_site_Å": 0.41, "largest_move_of_a_host_atom_Å": 1.22, "the_cell's_moment_μB": 1, "moment_on_the_guest_μB": 0.78, "highest_filled_orbital": {"eV": 2.65, "percent_on_the_guest": 52}, "lowest_empty_orbital": {"eV": 6.43, "percent_on_the_guest": 48}}, "-4": {"nearest_atoms_Å": {"N": [1.97, 2.26, 2.35], "C": [1.97]}, "guest_off_its_site_Å": 1.15, "largest_move_of_a_host_atom_Å": 1.79, "the_cell's_moment_μB": 1, "moment_on_the_guest_μB": 0.84, "highest_filled_orbital": {"eV": 2.34, "percent_on_the_guest": 53}, "lowest_empty_orbital": {"eV": 7.05, "percent_on_the_guest": 45}}}}}, "structure": {"host": {"relaxed_in": "r²SCAN", "relaxed_by": "our DFT code", "cell": {"a": 5.467, "b": 13.926, "c": 4.85}, "sites": [["Si", "8b", 0.097, 0.2023, 0], ["C", "4a", 0, 0, 0.0491], ["N", "8b", 0.0282, 0.0856, 0.0553], ["N", "8b", 0.1257, 0.228, 0.6543]], "starting_structure": "a calculated one from the Materials Project"}, "defect_in_r²SCAN": {"supercell_vectors_Å": [[10.935, 0.0, 0.0], [5.467, -6.963, -7.274], [5.467, 6.963, -7.274]], "the_16_nearest_atoms_from_the_guest_by_charge_Å": {"+2": [["N", -0.9, -1.61, -0.06], ["N", -1.17, 1.27, 0.79], ["N", 0.32, 0.7, -1.74], ["N", 1.65, 0.62, 0.74], ["C", -0.68, -2.82, 0.09], ["N", 1.9, -1.42, -1.9], ["Si", 1.79, 0.2, 2.45], ["Si", 1.84, 0.19, -2.44], ["Si", -0.95, 1.56, 2.5], ["Si", -1.02, 1.6, -2.45], ["Si", -2.71, 1.54, -0.03], ["N", -2.46, 1.09, -1.67], ["N", 0.26, 0.53, 3.16], ["Si", 2.9, 1.58, -0.05], ["N", 2.12, -1.44, 2.51], ["N", 3.04, 1.15, -1.7]], "+1": [["N", -0.91, -1.6, 0.27], ["N", -1.15, 1.29, 0.84], ["N", 0.33, 0.88, -1.68], ["N", 1.69, 0.6, 0.82], ["N", 1.75, -1.35, -1.81], ["C", -0.64, -2.8, 0.24], ["Si", 1.8, 0.28, -2.37], ["Si", 1.79, 0.25, 2.5], ["Si", -1.02, 1.69, -2.4], ["Si", -2.68, 1.57, 0.04], ["Si", -0.93, 1.6, 2.53], ["N", -2.45, 1.13, -1.61], ["Si", 2.87, 1.58, 0.02], ["N", 0.26, 0.59, 3.24], ["N", 3.06, 1.16, -1.64], ["N", 2.12, -1.39, 2.74]], "0": [["N", -1.13, -1.51, 0.42], ["N", 0.29, 1.08, -1.63], ["N", -1.19, 1.31, 0.9], ["N", 1.65, 0.76, 0.87], ["N", 1.59, -1.21, -1.66], ["C", -0.82, -2.69, 0.36], ["Si", 1.71, 0.44, -2.29], ["Si", 1.72, 0.39, 2.52], ["Si", -2.67, 1.63, 0.12], ["Si", -1.07, 1.83, -2.33], ["N", -2.5, 1.25, -1.56], ["Si", -0.99, 1.68, 2.54], ["Si", 2.83, 1.71, 0.08], ["N", 0.21, 0.72, 3.3], ["C", 2.03, -2.35, -1.88], ["N", 3.03, 1.27, -1.58]], "-1": [["N", 1.61, 0.69, 0.97], ["N", -1.26, 1.29, 0.94], ["N", 0.15, 1.25, -1.62], ["N", -0.29, -1.5, 1.4], ["N", 1.45, -1.11, -1.63], ["Si", 1.54, 0.57, -2.23], ["C", -0.51, -2.6, 0.96], ["Si", 1.65, 0.38, 2.64], ["Si", 2.68, 1.74, 0.17], ["Si", -2.72, 1.71, 0.18], ["Si", -1.06, 1.69, 2.57], ["Si", -1.19, 1.96, -2.3], ["N", -2.63, 1.4, -1.51], ["C", 1.9, -2.25, -1.84], ["N", 0.14, 0.77, 3.39], ["N", 2.89, 1.35, -1.5]], "-2": [["N", -1.52, -1.08, 0.65], ["C", -0.67, -1.94, 0.2], ["N", 0.37, 1.0, -1.81], ["N", 1.72, 1.04, 0.64], ["N", -1.1, 1.86, 0.7], ["Si", 1.75, 0.75, 2.3], ["N", -0.33, -3.15, 0.01], ["Si", 1.87, 0.74, -2.51], ["Si", -0.84, 2.0, -2.43], ["Si", -0.96, 2.12, 2.34], ["Si", -2.57, 2.1, -0.05], ["N", 0.29, 1.21, 3.12], ["N", -2.4, 1.72, -1.74], ["N", 2.4, -0.88, -2.39], ["N", 2.04, -0.89, 2.7], ["Si", 2.84, 2.06, -0.09]], "-3": [["N", -1.43, -1.16, 0.57], ["C", -0.43, -1.9, 0.12], ["N", 0.4, 1.03, -1.83], ["N", 1.77, 1.13, 0.65], ["N", -1.05, 2.19, 0.71], ["Si", 1.79, 0.84, 2.28], ["N", -0.13, -3.16, -0.02], ["Si", 1.91, 0.8, -2.51], ["Si", -0.78, 2.06, -2.43], ["Si", -2.51, 2.24, -0.05], ["Si", -0.91, 2.26, 2.35], ["N", 0.34, 1.31, 3.12], ["N", -2.34, 1.82, -1.74], ["N", 2.1, -0.79, 2.73], ["N", 2.49, -0.81, -2.45], ["Si", 2.9, 2.12, -0.07]], "-4": [["C", -0.21, -1.94, 0.17], ["N", -1.11, -1.35, 0.99], ["N", 0.72, 0.98, -1.99], ["N", -0.66, 2.17, 0.53], ["N", 2.17, 1.09, 0.52], ["Si", -2.12, 2.24, -0.24], ["N", 0.1, -3.15, -0.15], ["Si", -0.51, 2.25, 2.18], ["Si", 2.2, 0.86, 2.15], ["N", -1.98, 1.84, -1.93], ["N", 0.74, 1.32, 2.97], ["Si", -0.4, 2.05, -2.61], ["C", -2.11, -1.74, 1.93], ["Si", 2.24, 0.85, -2.67], ["N", -3.36, 1.27, 0.51], ["N", 2.51, -0.77, 2.65]]}}}, "notes": {"on all the methods": ["Charges from +3 to −5 were calculated, in a supercell of 84 atoms whose images lie 10.9 Å apart. There, at one mean-value k-point, away from Γ, VASP relaxed 201 defect structures with PBEsol, and then, with r²SCAN, the best at each charge that the defect held. A relaxation stops, often at its first step in the second functional, once it is predicted to gain under 4 meV more in the first or 8 meV in the second (16 after its first step), and that gain is counted. One that runs out of steps may have up to 50 meV left. The size correction (after Kumagai and Oba) uses a static permittivity of 5.0 to 8.9 by axis. Of the structures in PBEsol, 108 began from random distortions, at charges of +3, +2, +1, 0, −1, −2, −3, −4 and −5, and one of these came to no usable end. Where PBEsol left other forms near the best there, the lowest few were relaxed in r²SCAN too. Last, 15 in PBEsol began from the best structure of a nearby charge, which led to a lower state at a charge of −4. That stage, with its finds carried to nearby charges, lowered the first supercell's own state by 0.33 eV at −2, 0.57 eV at −3, 0.79 eV at −4 and 0.52 eV at −5. Since the first supercell's size can decide between close structures, three more of them, at charges of +2 and +1, were relaxed in r²SCAN in a larger one too. No clearly lower state came of that.", "Only the nearest neighbours are listed, so longer bonds may be left out.", "Every value leaves out spin–orbit coupling, which in r²SCAN hardly changes the host's gap. It is strong in the 5d shell of Ir, so any level or spin that involves that shell is less sure.", "The host was relaxed with its symmetry kept. On a coarser k-mesh that both codes took, VASP's gap with the supercell's PAW files differs from our DFT code's in HSE06 by +0.001 eV (+0.0%), and in DD-RSH-CAM by +0.026 eV (+0.4%).", "DD-RSH-CAM's share of exact exchange comes from the electronic permittivity in r²SCAN, and wasn't made self-consistent. Fitted to the screening in the random-phase approximation on r²SCAN's bands, its inverse range is 1.31 Å⁻¹.", "The search can still miss a lower structure. In 91 settled defects of a random sample, twelve further random starting structures at each charge that they held lowered the least energy at some Fermi level by over 0.1 eV in 11, in r²SCAN's first supercell. The median of those falls was 0.4 eV (17% of the gap), and the largest 1.9 eV. Counting unstable charges too, 27 of 424 states fell by over 0.1 eV. This record's values include no such further random structures.", "At a charge of −2, the search's last stage replaced its earlier state, for a gain of under 0.5 eV. That earlier state could still be the lower in a larger supercell or a hybrid.", "To scale any error here, 0.1 eV is 1.7% of this crystal's gap in HSE06. The tests and other runs of ours that the methods' notes cite mostly used earlier builds of the programs."], "on r²SCAN": ["Aligned by the mean electrostatic potential, HSE06's valence-band top lies 0.61 eV below r²SCAN's, and its conduction-band bottom 0.23 eV above r²SCAN's, whose gap is 4.94 eV with the supercell's settings. Unless it is said below, a deep level stays put while those edges move, so its depth changes by that edge's shift.", "With r²SCAN, VASP also relaxed the states that are stable or nearly so in a larger supercell, of 168 atoms whose images lie 13.9 Å apart, and corrected them likewise. That changed their energies by +0.13 eV at +2, +0.02 eV at +1, −0.05 eV at 0, −0.01 eV at −1, +0.09 eV at −2, +0.18 eV at −3, +0.20 eV at −4 and +0.63 eV at −5. The results include those changes, while the structures and the relaxation that follows a capture are the first cell's. Any other charge takes the change of the nearest one that was repeated. Counting from the valence-band top, the first cell alone gave (+2/+1) at 0.31 eV; (+1/0) at 1.61 eV; (0/−1) at 2.70 eV; (−1/−2) at 4.08 eV; (−2/−3) at 4.68 eV; (−3/−4) at 5.47 eV. A still larger cell might move (+2/+1) by up to as much again, either way.", "At a charge of −1, it has 4 N at 2.00 to 2.07 Å, where Si had 4 N at 1.69 to 1.73 Å, and lies 0.5 Å off the site, and one N atom has moved 1.0 Å away from the defect's site. At a charge of −2, with one unpaired electron and 74% of the atoms' spin on one Ir, it has 4 N at 1.97 to 2.27 Å and 1 C at 2.06 Å, where Si had 4 N at 1.69 to 1.73 Å, and lies 0.8 Å off the site, and one N atom has moved 1.4 Å away from the defect's site. At a charge of 0, with one unpaired electron and 66% of the atoms' spin on one Ir, it has 4 N at 1.93 to 2.01 Å, where Si had 4 N at 1.69 to 1.73 Å, and lies 0.4 Å off the site, and one N atom has moved 0.9 Å away from the defect's site. At a charge of +1, it has 4 N at 1.86 to 1.97 Å, where Si had 4 N at 1.69 to 1.73 Å, and lies 0.3 Å off the site. At a charge of −3, it has 3 N at 1.93 to 2.20 Å and 1 C at 1.96 Å, where Si had 4 N at 1.69 to 1.73 Å (of which 1 N is now 2.53 Å away), and lies 0.9 Å off the site, and one N atom has moved 1.4 Å away from the defect's site.", "At a charge of −5 it or the atoms near it can rearrange, but the best such structure that was found misses being stable by 0.72 eV where it comes nearest: it has 1 C at 1.92 Å, 2 N at 2.05 to 2.31 Å and 1 Si at 2.61 Å, where Si had 4 N at 1.69 to 1.73 Å (of which 2 N are now 2.38 to 3.04 Å away), and lies 1.3 Å off the site, and one N atom has moved 1.9 Å away from the defect's site.", "By these energies the crystal can't form from N₂ at 1000 K and 1 bar (−1.03 eV for N), so, of the growths that its competing phases allow, the one that needs the least of that gas is taken, whether or not it is the best. These energies put the crystal 82 meV per atom above its competing phases of other formulas, so it is taken as level with them, which narrows the chemical potentials' range or fixes them.", "At a charge of 0 the defect can capture an electron from the conduction-band bottom, which frees 3.03 eV. The atoms then move, by 6.5 amu^½ Å in mass-weighted distance, and give 0.75 eV to phonons, so the emission peaks at 2.29 eV. Of that relaxation, 0.24 eV is the correction for the cell's size, mostly for the ions' polarisation beyond it. The motion and its forces are only those within the cell. Any error in HSE06's gap passes into these energies. So this capture's relaxation probably includes a step from one well to another, which one pair of parabolas doesn't describe, and no phonon energy, Huang–Rhys factor, barrier or width is given. This isn't the light of a transition within Ir's own d or f shells, which wasn't calculated. The electron is taken from its band's edge, though by this method it first traps itself in this crystal, by 1.38 eV, which would lower the zero-phonon line by as much. In our tests of an earlier version of this method in GaN, emission peaks were 0.15 to 0.9 eV too low, or 4 to 26% of its gap.", "Where Ir has a partly filled d or f shell, its levels are less sure, since r²SCAN misplaces such a shell. That near the valence-band top, and at so high a charge, (+2/+1) may not lie in the gap at all, given the error of the correction for the cell's size. That near the conduction-band bottom, and at so high a charge, (−3/−4) may not lie in the gap at all, given the error of the correction for the cell's size.", "These numbers aren't settled, and are only for information. With the Fermi level at the valence-band top, the formation energy came out at 3.08 eV at a charge of +3.", "With the Fermi level less than 0.41 eV below the conduction-band bottom its energy is below zero, so it would form until it had pushed the Fermi level back. No growth is in equilibrium with so unstable a crystal. ", "The size correction reaches 6.0 eV in the first supercell, so the energy at a charge of −3, −4 and −5 is less sure. The level (+2/+1) lies inside r²SCAN's own valence band, and would leave the gap if it moved with that edge to HSE06's. By this method, the last hole at a charge of +2 is bound hardly more deeply, if at all, than one that traps itself in the perfect crystal, which gains 0.30 eV with its self-interaction avoided. So it may belong or pass to the host, and that charge may not be stable. By this method, the last electron at a charge of −3 and −4 is bound hardly more deeply, if at all, than one that traps itself in the perfect crystal, which gains 1.38 eV with its self-interaction avoided. So it may belong or pass to the host, and those charges may not be stable. Its structure at a charge of +2 and −4 isn't described here, and may differ by bonds that are broken or made. HSE06 often makes so wide a gap too narrow, by a few tenths of an eV or, in the widest, by over 2 eV, so levels may lie further from one edge or both than is given, and one just inside the true gap may be missed. The edges' error also passes into the formation energies of charged states, and of those with a shallow or localised carrier.", "The chemical potentials rest on energies at 0 K in r²SCAN, by our DFT code, of the elements, the host and any competing phases, each relaxed within its symmetry and searched for lower magnetic states in small cells. Those phases were picked from lists of known and predicted crystals by earlier calculations and learned potentials' estimates, so one may have been missed. Unmeasured cells that seem to be only the host with a little of the guest weren't counted."], "on HSE06": ["Our DFT code then relaxed the perfect cell and 15 of the defect's structures in HSE06, on the same lattice. The perfect cell's atoms moved by up to 0.01 Å, which gained 0.07 eV, and the defect's structures were given the same moves beforehand. The valence-band top and the gap of 5.78 eV are HSE06's by our DFT code for the crystal's own cell, whose atoms were relaxed likewise, but on a k-mesh and with its symmetry kept. That widened the gap by 0.01 eV.", "At each structure's end our DFT code searched for a lower electronic state, with the net spin free. The atoms were held in that search, so it can miss a state that is lower only once they have moved. At a charge of −2 the state that counts is that search's, with one unpaired electron, and lies 0.32 eV below the state with three unpaired electrons from which the search began, which is part of its gain on relaxing.", "At a charge of +1 the defect was also relaxed from the structure and spin that it has in DD-RSH-CAM, which gave no clearly lower state that it holds tightly. At a charge of 0 the defect was also relaxed from the structure and spin that it has in DD-RSH-CAM, which gave no clearly lower state that it holds tightly. At a charge of −1 the defect was also relaxed from the structure and spin that it has in DD-RSH-CAM, which gave no clearly lower state that it holds tightly.", "With r²SCAN, VASP also relaxed the states that are stable or nearly so in a larger supercell, of 168 atoms whose images lie 13.9 Å apart, and corrected them likewise. That changed their energies by +0.13 eV at +2, +0.02 eV at +1, −0.05 eV at 0, −0.01 eV at −1, +0.09 eV at −2, +0.18 eV at −3, +0.20 eV at −4 and +0.63 eV at −5. HSE06 wasn't run in that cell, and its energies at those charges are given the same changes. A still larger cell might move a level by up to as much again, either way. Any other charge takes the change of the nearest one that was repeated.", "As the Fermi level rises through the gap, the defect's charge goes from +1 to 0, then −1, then −2, then −3, then −4. (+1/0) lies 1.40 eV above the valence-band top and 4.38 eV below the conduction-band bottom. (0/−1) lies 2.54 eV above the valence-band top and 3.24 eV below the conduction-band bottom. (−1/−2) lies 4.32 eV above the valence-band top and 1.47 eV below the conduction-band bottom. (−2/−3) lies 4.73 eV above the valence-band top and 1.05 eV below the conduction-band bottom. (−3/−4) lies 5.41 eV above the valence-band top and 0.37 eV below the conduction-band bottom.", "Counting from the valence-band top, the study from r²SCAN's energies, in HSE06's gap of 5.77 eV on r²SCAN's structure, has (+2/+1) at 0.20 eV; (+1/0) at 1.54 eV; (0/−1) at 2.74 eV; (−1/−2) at 4.18 eV; (−2/−3) at 4.76 eV; (−3/−4) at 5.50 eV.", "At a charge of −1, it has 4 N at 1.99 to 2.05 Å, where Si had 4 N at 1.69 to 1.73 Å, and lies 0.5 Å off the site, and one N atom has moved 1.0 Å away from the defect's site. At a charge of 0, with one unpaired electron and 57% of the atoms' spin on one Ir, it has 4 N at 1.90 to 1.98 Å, where Si had 4 N at 1.69 to 1.73 Å, and lies 0.4 Å off the site, and one N atom has moved 0.8 Å away from the defect's site. At a charge of −2, with one unpaired electron and 73% of the atoms' spin on one Ir, it has 4 N at 2.04 to 2.08 Å, where Si had 4 N at 1.69 to 1.73 Å, and lies 0.4 Å off the site, and one N atom has moved 1.2 Å off its site. At a charge of +1, it has 4 N at 1.83 to 1.94 Å, where Si had 4 N at 1.69 to 1.73 Å, and lies 0.3 Å off the site. At a charge of −3, it has 3 N at 1.89 to 2.18 Å and 1 C at 1.96 Å, where Si had 4 N at 1.69 to 1.73 Å (of which 1 N is now 2.51 Å away), and lies 0.9 Å off the site, and one N atom has moved 1.3 Å away from the defect's site.", "At a charge of −5 it can rearrange, but the best such structure that was found misses being stable by 0.77 eV where it comes nearest: it has 1 C at 1.92 Å, 3 N at 2.02 to 2.31 Å and 1 Si at 2.62 Å, where Si had 4 N at 1.69 to 1.73 Å (of which 1 N is now 3.07 Å away), and lies 1.3 Å off the site, and one N atom has moved 1.9 Å away from the defect's site.", "The defect's own relaxation in HSE06 gained 0.17 eV at +3, 0.10 eV at +2, 0.09 eV at +1, 0.06 eV at 0, 0.04 eV at −1, 0.34 eV at −2, 0.05 eV at −3, 0.03 eV at −4 and 0.04 eV at −5.", "At a charge of 0 the defect can capture an electron from the conduction-band bottom, which frees 3.24 eV. The atoms then move, by 6.2 amu^½ Å in mass-weighted distance, and give 0.91 eV to phonons, so the emission peaks at 2.33 eV. Of that relaxation, 0.25 eV is the correction for the cell's size, mostly for the ions' polarisation beyond it. The motion and its forces are only those within the cell. Any error in HSE06's gap passes into these energies. So this capture's relaxation probably includes a step from one well to another, which one pair of parabolas doesn't describe, and no phonon energy, Huang–Rhys factor, barrier or width is given. This isn't the light of a transition within Ir's own d or f shells, which wasn't calculated. This hybrid's light, as it's calculated here, wasn't checked against measurement.", "Where Ir has a partly filled d or f shell, its levels are less sure, since its starting structures and spins come from semilocal functionals, and a hybrid too can misplace such a shell.", "In the study in r²SCAN, the last electron at a charge of −3 and −4 is bound hardly more deeply, if at all, than one that traps itself in the perfect crystal, which gains 1.38 eV with its self-interaction avoided. So it may belong or pass to the host, and those charges may not be stable. HSE06 often makes so wide a gap too narrow, by a few tenths of an eV or, in the widest, by over 2 eV, so levels may lie further from one edge or both than is given, and one just inside the true gap may be missed."], "on DD-RSH-CAM": ["Our DFT code then relaxed the perfect cell and 15 of the defect's structures in DD-RSH-CAM, on the same lattice. The perfect cell's atoms moved by up to 0.05 Å, which gained 0.36 eV, and the defect's structures were given the same moves beforehand. The valence-band top and the gap of 7.46 eV are DD-RSH-CAM's by our DFT code for the crystal's own cell, whose atoms were relaxed likewise, but on a k-mesh and with its symmetry kept. That widened the gap by 0.04 eV. DD-RSH-CAM's share of exact exchange falls from 100% at short range to 30% at long range, which is the inverse of the crystal's electronic permittivity, and is half way between at 0.4 Å.", "At each structure's end our DFT code searched for a lower electronic state, with the net spin free. The atoms were held in that search, so it can miss a state that is lower only once they have moved. At a charge of +3 the state that counts is that search's, with opposed moments and no net spin, and lies 0.33 eV below the state with no net spin from which the search began, which is part of its gain on relaxing.", "At a charge of +1 the defect was also relaxed from the structure and spin that it has in HSE06, which gave no clearly lower state that it holds tightly. At a charge of 0 the defect was also relaxed from the structure and spin that it has in HSE06, which gave no clearly lower state that it holds tightly. At a charge of −1 the defect was also relaxed from the structure and spin that it has in HSE06, which gave no clearly lower state that it holds tightly.", "With r²SCAN, VASP also relaxed the states that are stable or nearly so in a larger supercell, of 168 atoms whose images lie 13.9 Å apart, and corrected them likewise. That changed their energies by +0.13 eV at +2, +0.02 eV at +1, −0.05 eV at 0, −0.01 eV at −1, +0.09 eV at −2, +0.18 eV at −3, +0.20 eV at −4 and +0.63 eV at −5. DD-RSH-CAM wasn't run in that cell, and its energies at those charges are given the same changes. A still larger cell might move a level by up to as much again, either way. Any other charge takes the change of the nearest one that was repeated.", "As the Fermi level rises through the gap, the defect's charge goes from +2 to +1, then 0, then −1, then −2, then −4. (+2/+1) lies 0.47 eV above the valence-band top and 6.99 eV below the conduction-band bottom. (+1/0) lies 2.02 eV above the valence-band top and 5.44 eV below the conduction-band bottom. (0/−1) lies 3.35 eV above the valence-band top and 4.10 eV below the conduction-band bottom. (−1/−2) lies 5.05 eV above the valence-band top and 2.41 eV below the conduction-band bottom. (−2/−4) lies 6.24 eV above the valence-band top and 1.21 eV below the conduction-band bottom. It takes more than one electron at once, but there the charge −3 lies 0.07 eV higher, so near that a negative U isn't shown.", "Counting from the valence-band top, the study from r²SCAN's energies, in HSE06's gap of 5.8 eV, has (+2/+1) at 0.20 eV; (+1/0) at 1.54 eV; (0/−1) at 2.74 eV; (−1/−2) at 4.18 eV; (−2/−3) at 4.76 eV; (−3/−4) at 5.50 eV. That puts (+2/+1) 5.57 eV, (+1/0) 4.23 eV, (0/−1) 3.03 eV, (−1/−2) 1.59 eV, (−2/−3) 1.01 eV and (−3/−4) 0.27 eV below HSE06's conduction-band bottom.", "At a charge of −1, it has 4 N at 1.98 to 2.03 Å, where Si had 4 N at 1.69 to 1.73 Å, and lies 0.4 Å off the site, and one N atom has moved 1.0 Å away from the defect's site. At a charge of 0, with one unpaired electron and 63% of the atoms' spin on one Ir, it has 4 N at 1.90 to 1.98 Å, where Si had 4 N at 1.69 to 1.73 Å, and lies 0.3 Å off the site, and one N atom has moved 0.9 Å away from the defect's site. At a charge of −2, with one unpaired electron and 78% of the atoms' spin on one Ir, it has 4 N at 2.04 to 2.09 Å, where Si had 4 N at 1.69 to 1.73 Å, and lies 0.4 Å off the site, and one N atom has moved 1.2 Å off its site. At a charge of +1, it has 4 N at 1.81 to 1.93 Å, where Si had 4 N at 1.69 to 1.73 Å. At a charge of +2, with one unpaired electron and 77% of the atoms' spin on two N and one Ir, it has 4 N at 1.81 to 1.87 Å, where Si had 4 N at 1.69 to 1.73 Å.", "At a charge of −3 it can rearrange, but the best such structure that was found misses being stable by 0.07 eV where it comes nearest: it has 3 N at 1.88 to 2.20 Å and 1 C at 1.98 Å, where Si had 4 N at 1.69 to 1.73 Å (of which 1 N is now 2.55 Å away), and lies 0.9 Å off the site, and one N atom has moved 1.3 Å away from the defect's site.", "The defect's own relaxation in DD-RSH-CAM gained 0.77 eV at +3, 0.29 eV at +2, 0.31 eV at +1, 0.32 eV at 0, 0.22 eV at −1, 0.76 eV at −2, 0.11 eV at −3, 0.19 eV at −4 and 0.21 eV at −5.", "At a charge of 0 the defect can capture an electron from the conduction-band bottom, which frees 4.10 eV. The atoms then move, by 5.9 amu^½ Å in mass-weighted distance, and give 0.95 eV to phonons, so the emission peaks at 3.15 eV. Of that relaxation, 0.26 eV is the correction for the cell's size, mostly for the ions' polarisation beyond it. The motion and its forces are only those within the cell. Any error in DD-RSH-CAM's gap passes into these energies. So this capture's relaxation may include a step from one well to another, which one pair of parabolas doesn't describe, and no phonon energy, Huang–Rhys factor, barrier or width is given. This isn't the light of a transition within Ir's own d or f shells, which wasn't calculated. This hybrid's light, as it's calculated here, wasn't checked against measurement.", "Where Ir has a partly filled d or f shell, its levels are less sure, since its starting structures and spins come from semilocal functionals, and a hybrid too can misplace such a shell.", "In the study in r²SCAN, the last hole at a charge of +2 is bound hardly more deeply, if at all, than one that traps itself in the perfect crystal, which gains 0.30 eV with its self-interaction avoided. So it may belong or pass to the host, and that charge may not be stable. In the study in r²SCAN, the last electron at a charge of −4 is bound hardly more deeply, if at all, than one that traps itself in the perfect crystal, which gains 1.38 eV with its self-interaction avoided. So it may belong or pass to the host, and that charge may not be stable.", "The search can miss holes that are trapped on separate anions, and the hybrid was given a further start for them only where its notes say so, on one choice of atoms. So a state with several holes may lie lower than any here, by some tenths of an eV or more, which would move or add levels on the valence band's side."]}, "run_times": ["HSE06 single point, with a search for lower states, in our DFT code, 2 runs (84 atoms): 262 to 483 s each on 8 vCPUs (AMD EPYC, Intel Xeon).", "HSE06 relaxation, with a search for lower states, in our DFT code, 16 runs (84 atoms): 236 to 6,209 s each on 8 vCPUs (AMD EPYC, Intel Xeon).", "HSE06 band edges of the host in our DFT code (14 atoms): 15 s on 16 vCPUs (AMD EPYC).", "HSE06 relaxation of the host's own cell in our DFT code (14 atoms): 46 s on 8 vCPUs (Intel Xeon).", "HSE06 band edges of the host in our DFT code (14 atoms): 40 s on 8 vCPUs (AMD EPYC).", "DD-RSH-CAM single point, with a search for lower states, in our DFT code, 2 runs (84 atoms): 283 to 850 s each on 8 vCPUs (AMD EPYC, Intel Xeon).", "DD-RSH-CAM relaxation, with a search for lower states, in our DFT code, 17 runs (84 atoms): 471 to 18,154 s each on 8 vCPUs (AMD EPYC, Intel Xeon).", "DD-RSH-CAM band edges of the host in our DFT code (14 atoms): 22 s on 16 vCPUs (AMD EPYC).", "DD-RSH-CAM relaxation of the host's own cell in our DFT code (14 atoms): 86 s on 8 vCPUs (AMD EPYC).", "DD-RSH-CAM band edges of the host in our DFT code (14 atoms): 120 s on 8 vCPUs (Intel Xeon).", "HSE06 single point of a reference in our DFT code, 2 runs (1 to 2 atoms): 13 to 52 s each on 8 vCPUs (AMD EPYC).", "r²SCAN single point, with a search for lower states, in our DFT code, 8 runs (84 atoms): 45 to 160 s each on 8 vCPUs (AMD EPYC, Intel Xeon).", "r²SCAN single point of a reference in our DFT code, 2 runs (1 to 2 atoms): 2 to 5 s each on 8 vCPUs (AMD EPYC).", "G₀W₀ of the host in our DFT code (14 atoms): 13 s on 16 vCPUs (AMD EPYC).", "G₀W₀ of a doped supercell in our DFT code, 3 runs (84 atoms): 70 to 102 s each on 16 vCPUs (AMD EPYC)."]}